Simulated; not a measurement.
{"formula": "FeC6H2O4N2·2H2O", "space_group": "P-1", "property": "band gap", "method": {"name": "HSE06, without phonons or spin–orbit coupling", "program": "dft", "known_error": "In our tests on 44 magnetic insulators of 3d metals, HSE06 missed the measured gap, mostly an edge of absorption, by 0.7 eV on average, and was usually too wide."}, "notes": ["Whether the gap is direct is judged in the zone of the magnetic cell, which is twice as large as the crystal's primitive cell and folds its bands.", "HSE06 can hold up moments and open a false gap in a compound that is really a metal, as many with one d electron or a mixed valence are.", "The remaining notes are on the crystal's structure and ground state.", "r²SCAN+rVV10 can choose the wrong magnetic order, or give one to a crystal that really has none."], "values": {"band_gap_eV": 1.21, "gap_type": "direct", "least_direct_gap_eV": 1.21}, "structure": {"cell": {"a": 4.98, "b": 6.353, "c": 6.96, "alpha": 99.25, "beta": 103.41, "gamma": 111.9}, "sites": [["Fe", "1a", 0, 0, 0], ["C", "2i", 0.0964, 0.875, 0.3841], ["C", "2i", 0.1072, 0.8574, 0.5809], ["C", "2i", 0.2172, 0.7448, 0.2549], ["O", "2i", 0.1936, 0.7762, 0.0751], ["O", "2i", 0.3356, 0.6231, 0.328], ["O", "2i", 0.4326, 0.2899, 0.125], ["N", "2i", 0.0126, 0.9833, 0.6994], ["H", "2i", 0.2004, 0.7451, 0.6443], ["H", "2i", 0.4207, 0.6856, 0.9508], ["H", "2i", 0.4298, 0.4375, 0.1955]], "relaxed_in": "r²SCAN+rVV10", "starting_structure": "a measured one from the Crystallography Open Database"}, "ground_state": {"method": "r²SCAN+rVV10", "program": "dft", "energy_above_hull_meV_per_atom": 147, "band_gap_eV": 0.29, "magnetic_order": "antiferromagnetic"}, "notes_on_the_results": {"notes": ["The remaining notes are on the crystal's structure and ground state.", "Its volume ends 8% smaller than in the measured structure from which it began. The calculation leaves out thermal and zero-point expansion."]}, "run_times": {"this_property": ["HSE06 single point with band energies (42 atoms, 30 k-points, bands at 6 k-points, spin-polarised): 91 s on 16 vCPUs (AMD EPYC)."]}}